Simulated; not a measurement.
{"series": "Rh(EtCp)(cod)* + O* → Rh(cyclo[CH2CH2CHCHCH2CHCHCH])(EtCp)* + OH* (EtCp is ethylcyclopentadienyl, C7H9) (cod is 1,5-cyclooctadiene, C8H12) on Rh(111)", "what_changes": "the layer that covers the face", "about": "These values are gathered from the members' own records, and the series may have further members that aren't given here. A pair of members is compared in the methods that have both. The methods disagree on it if two put it in opposite orders, each by more than any stated margin, and it's otherwise too close to tell if one is within that margin. Signs are counted likewise. A percentage is null where the mean size is within the margin. Agreement between methods doesn't show that they're right.", "quantities": [{"quantity": "the top above the reactants, in eV", "methods_and_checks": ["Plane-wave PAW DFT. rev-vdW-DF2 made the structures and vibrations, from starts that learned potentials proposed, and r²SCAN+rVV10, optB88-vdW and RPBE are single points on those structures. optB88-vdW is close kin to rev-vdW-DF2, so their agreement shows little. RPBE has no dispersion, so it binds large fragments too weakly, to the slab and to each other. A star marks what is adsorbed. Energies are electronic, with no zero-point energy unless they say so. PET-MAD ran with D3 dispersion. A covered cell keeps its whole layer, and no barrier to getting through that is counted. Against 15 barriers of small molecules on Ru, Rh, Ir and NiAl, derived from measurements (three are those of functionals that match molecular beams, one of them RPBE), the mean absolute error was 0.41 eV (46% of the mean size) in rev-vdW-DF2, 0.50 (55%) in r²SCAN+rVV10, 0.35 (39%) in optB88-vdW and 0.16 (18%) in RPBE. On average rev-vdW-DF2 put the 7 from the gas 0.56 eV (77%) too low, the 5 splittings on the surface 0.29 eV (31%) too low and the 3 recombinations 0.28 eV (22%) too high. In rev-vdW-DF2, 29 differences between them of over 0.2 eV (0.87 on average) were 58% off, and 86% had the right sign. So rev-vdW-DF2 missed our pass mark (0.2 eV and 25%, with differences under 50% off and 85% right in sign). RPBE met it. Trends between faces are barely tested. No measured case had a halogen, a precursor or a large ligand, or was on Mo or a silicide. That check is of clean faces. Among spectators only two values were checked, water's binding among O on Ru and CO's barrier to burning among O on Rh (with 0.44 of a layer, against the measured 0.5), and the mean absolute error was 0.18 eV (20% of the mean size) in rev-vdW-DF2, 0.33 (37%) in r²SCAN+rVV10, 0.18 (21%) in optB88-vdW and 0.27 (30%) in RPBE. These are too few for a pass."], "members": [{"member": "none", "rev-vdW-DF2": 1.32, "r²SCAN+rVV10": 1.32, "optB88-vdW": 1.37, "RPBE": 1.79}, {"member": "O*, 12 in the cell, or 7.6 a nm²", "note": "Its own record lists doubts. ", "rev-vdW-DF2": 0.82, "r²SCAN+rVV10": 0.91, "optB88-vdW": 0.88, "RPBE": 0.89}], "agreement": {"margin": 0.05, "all methods but RPBE": {"on_each_member's_sign": {"agree": 2, "disagree": 0}, "on_each_pair's_order": {"agree": 1, "disagree": 0}}, "all methods": {"on_each_member's_sign": {"agree": 2, "disagree": 0}, "on_each_pair's_order": {"agree": 1, "disagree": 0}}, "r²SCAN+rVV10 against rev-vdW-DF2": {"on_each_member's_sign": {"agree": 2, "disagree": 0}, "on_each_pair's_order": {"agree": 1, "disagree": 0}, "mean_difference": 0.045, "mean_absolute_difference_as_percent_of_the_mean_size": 4.2, "mean_absolute_difference_in_changes_between_members_as_percent_of_their_mean_size": 18.0}, "optB88-vdW against rev-vdW-DF2": {"on_each_member's_sign": {"agree": 2, "disagree": 0}, "on_each_pair's_order": {"agree": 1, "disagree": 0}, "mean_difference": 0.055, "mean_absolute_difference_as_percent_of_the_mean_size": 5.1, "mean_absolute_difference_in_changes_between_members_as_percent_of_their_mean_size": 2.0}, "RPBE against rev-vdW-DF2": {"on_each_member's_sign": {"agree": 2, "disagree": 0}, "on_each_pair's_order": {"agree": 1, "disagree": 0}, "mean_difference": 0.27, "mean_absolute_difference_as_percent_of_the_mean_size": 25.2, "mean_absolute_difference_in_changes_between_members_as_percent_of_their_mean_size": 80.0}}}]}